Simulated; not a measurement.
{"formula": "ZnCoO(PO4)", "space_group": "P-1", "property": "band gap", "method": {"name": "HSE06, without phonons or spin–orbit coupling", "program": "dft", "known_error": "In our tests on 44 magnetic insulators of 3d metals, HSE06 missed the measured gap, mostly an edge of absorption, by 0.7 eV on average, and was usually too wide."}, "notes": ["Whether the gap is direct is judged in the zone of the magnetic cell, which is twice as large as the crystal's primitive cell and folds its bands.", "Excitations within a partly filled d shell can absorb light far below this gap.", "The remaining notes are on the crystal's structure and ground state.", "r²SCAN+U can choose the wrong magnetic order, or give one to a crystal that really has none."], "structure": {"cell": {"a": 5.28, "b": 5.418, "c": 6.813, "alpha": 106.87, "beta": 106.44, "gamma": 98.28}, "sites": [["Zn", "2i", 0.2584, 0.634, 0.2439], ["Co", "1a", 0, 0, 0], ["Co", "1b", 0, 0, 0.5], ["P", "2i", 0.3263, 0.6091, 0.7414], ["O", "2i", 0.0948, 0.9313, 0.2538], ["O", "2i", 0.1402, 0.6565, 0.8814], ["O", "2i", 0.2479, 0.7267, 0.5614], ["O", "2i", 0.312, 0.3057, 0.6467], ["O", "2i", 0.3697, 0.2874, 0.1165]], "relaxed_in": "r²SCAN+U (U = 2.3 eV on Co)", "starting_structure": "a calculated one from the Alexandria database"}, "values": {"band_gap_eV": 2.65, "gap_type": "indirect", "least_direct_gap_eV": 2.73, "sizes_of_the_largest_moments_within_atomic_spheres_μB": {"Co": 2.98, "O": 0.19}}, "ground_state": {"method": "r²SCAN+U", "program": "dft", "energy_above_hull_meV_per_atom": 66, "band_gap_eV": 1.35, "magnetic_order": "antiferromagnetic", "kind_of_order_is_decided_in_this_method": false}, "notes_on_the_results": {"notes": ["HSE06's result is from a start with the d or f orbitals filled another way.", "From the usual start a spin shrank or turned over, and the run ended 25 meV per atom higher, with no atom moved."]}, "run_times": {"this_property": ["HSE06 single point with band energies, 2 runs (32 atoms, 3×3×3 k-mesh, bands at 10 k-points, spin-polarised): 1.8 min each on 16 vCPUs (AMD EPYC).", "PBEsol+U single point, 2 runs (32 atoms, 8 k-points, spin-polarised): 14 to 21 s each on 4 vCPUs (AMD EPYC).", "PBEsol+U search for the lowest filling of the orbitals (32 atoms, 8 k-points, spin-polarised, light settings): 2.4 min on 4 vCPUs (AMD EPYC).", "Together these used 70 vCPU-minutes."]}}